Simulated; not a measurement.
{"material": "an amorphous solid of 10.0% Ga, 15.0% Ge, 75.0% Se by atoms", "nominal_atomic_percent": {"Ga": 10.0, "Ge": 15.0, "Se": 75.0}, "how_its_cells_were_made": "A learned potential (a NEP) cooled 6 melts of about 100 atoms (starting temperature 1200 K) at 0.7 K/ps, under 0.3 GPa, and another, PET-MAD, annealed them. VASP, in r²SCAN+rVV10 without spin, then relaxed each glass's atoms and volume at 0 K. The melts were cooled under a load, which was chosen to bring six trial glasses near their measured densities. So fast a quench leaves more disorder than a real glass has, and the composition may really crystallise or unmix.", "cell": "Number 4 of 6. One cell's values scatter about the glass's.", "atoms_in_the_cell": {"Ga": 10, "Ge": 15, "Se": 75}, "structure": {"method": "A learned potential's quench, last relaxed in r²SCAN+rVV10 by our DFT code.", "cubic_cell_side_angstrom": 14.495, "positions_angstrom": {"Ga": [[3.46, 14.27, 9.24], [0.37, 7.46, 7.43], [5.35, 12.95, 3.41], [11.29, 6.78, 9.28], [0.68, 3.29, 3.06], [11.31, 2.36, 8.23], [14.47, 0.85, 9.85], [0.66, 1.89, 6.44], [6.61, 8.09, 5.76], [8.2, 6.46, 11.85]], "Ge": [[14.03, 8.52, 11.09], [7.11, 1.31, 8.07], [6.6, 0.74, 1.72], [3.59, 6.19, 5.96], [2.25, 13.81, 11.98], [1.97, 7.56, 12.52], [9.95, 4.28, 10.68], [4.27, 13.22, 0.11], [5.13, 6.51, 13.18], [12.15, 1.62, 4.37], [6.53, 12.21, 9.49], [13.56, 5.43, 1.45], [13.65, 9.97, 6.2], [8.61, 9.27, 9.59], [13.05, 13.5, 6.72]], "Se": [[7.2, 7.46, 13.78], [4.56, 6.45, 10.84], [9.8, 11.28, 3.47], [11.91, 4.23, 0.25], [10.7, 6.39, 11.64], [11.47, 13.97, 5.04], [4.4, 0.73, 2.86], [9.29, 1.44, 6.9], [3.71, 1.35, 7.48], [5.28, 4.02, 1.47], [10.19, 2.52, 3.38], [11.37, 2.46, 10.66], [3.55, 7.98, 14.21], [13.69, 1.45, 2.63], [11.39, 9.64, 3.86], [5.67, 0.51, 6.4], [0.75, 13.96, 6.15], [6.3, 9.1, 2.51], [8.97, 3.22, 5.3], [5.1, 4.34, 5.59], [3.82, 0.9, 11.33], [12.33, 11.41, 7.51], [8.56, 6.24, 3.82], [1.13, 4.4, 0.93], [2.92, 6.47, 3.64], [10.54, 8.79, 8.32], [2.45, 5.5, 11.46], [8.93, 7.48, 5.87], [12.53, 11.28, 12.95], [8.94, 10.51, 11.59], [6.27, 14.4, 14.03], [2.83, 0.42, 1.06], [12.83, 2.98, 6.26], [11.93, 13.33, 11.99], [6.3, 6.91, 3.47], [9.75, 13.74, 12.68], [0.72, 7.08, 3.99], [8.02, 4.05, 11.95], [7.39, 2.99, 1.64], [4.31, 12.07, 8.85], [10.18, 11.59, 1.18], [1.27, 9.66, 7.18], [10.96, 7.7, 0.35], [12.17, 9.97, 10.97], [14.29, 1.76, 12.1], [12.8, 7.74, 6.2], [6.68, 11.16, 11.64], [1.11, 2.56, 8.68], [2.16, 2.79, 4.79], [6.72, 10.35, 4.57], [3.26, 11.91, 12.93], [13.72, 6.63, 9.59], [13.53, 10.66, 3.92], [6.45, 3.4, 9.0], [1.79, 9.22, 10.79], [11.52, 13.51, 1.22], [0.55, 14.49, 13.46], [4.69, 7.99, 7.06], [1.2, 13.23, 9.88], [7.57, 14.35, 9.88], [1.84, 5.59, 7.39], [6.85, 4.73, 7.12], [10.11, 4.85, 8.33], [4.69, 4.19, 13.73], [4.84, 11.51, 5.29], [7.29, 7.32, 9.79], [7.73, 10.8, 7.98], [13.7, 5.15, 3.9], [10.06, 5.57, 0.78], [12.35, 0.1, 8.75], [7.6, 13.83, 3.32], [4.55, 11.52, 1.68], [12.76, 7.71, 1.82], [14.23, 7.63, 13.27], [10.14, 0.56, 0.12]]}}, "density": {"method": "The volume that VASP's r²SCAN+rVV10 gave after the learned potential's quench.", "known_error": "It was about 4% under the measured density in 32 chalcogenide glasses and films.", "g_per_cm3": 4.2}, "thermal_conductivity": {"method": "Calculated by the harmonic theory of Allen and Feldman, in r²SCAN+rVV10 without spin, by our plane-wave PAW DFT code. That relaxed the cell's atoms again at its volume, to 0.003 eV/Å, and found its force constants by perturbation theory, at 420 eV and Γ. They were interpolated to 4×4×4 wavevectors, with the long-ranged forces of the Born charges. A mode's diffusivity sums its couplings to the others by the heat flux, and we gave that sum's delta function a Gaussian's standard deviation of 0.4 meV, which is four spacings of the lower half of the modes. The modes have Bose–Einstein statistics, and the structure is frozen at every temperature. Anharmonicity, the long free paths of sound waves, any electrons' heat and a film's interfaces are left out.", "known_error": "It usually reads low, and it failed its check on changes. For about 35 chalcogenide glasses and films at room temperature, it gave a median of about 0.75 of the measured value, and 0.6 to 1.15 for eight in ten. Most bulk selenides read about 0.7, as did Ge₂Sb₂Te₅, the best-measured film, while one laboratory's films and two Te-rich glasses mostly read high. It followed the changes among bulk Ge–Ga–Se glasses, but among like tellurides it did worse than assuming none. Other temperatures are unchecked, and many such glasses soften or crystallise below 600 K.", "at_300_k_w_per_m_k": 0.136, "along_x_y_and_z_at_300_k_w_per_m_k": [0.149, 0.142, 0.117], "by_temperature_w_per_m_k": {"100 K": 0.122, "150 K": 0.13, "200 K": 0.133, "250 K": 0.135, "300 K": 0.136, "400 K": 0.137, "500 K": 0.138, "600 K": 0.138}}, "dielectric_response": {"method": "Perturbation theory in r²SCAN+rVV10 by our DFT code, on one shifted k-point, with the ions' part from the harmonic modes at Γ. One soft mode can dominate that part in a cell.", "known_error": "These weren't checked against measurements, and defect levels in a quenched cell's gap can inflate them. In 99 chalcogenide cells the electronic constant was a median 6% above that of a method in VASP, and the static one 9%.", "electronic_dielectric_constant": 6.46, "static_dielectric_constant": 9.43, "mean_born_charges_e": {"Ga": 2.41, "Ge": 2.38, "Se": -0.8}}, "run_times": ["r²SCAN+rVV10 relaxation, perturbation theory with a field and Allen–Feldman sums in our DFT code (100 atoms): 3,708 s on 16 vCPUs (AMD EPYC)."]}